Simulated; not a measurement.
{"formula": "Ca3Ta3NbN8", "space_group": "R-3m", "property": "optical response and colour of a metal", "method": {"name": "r²SCAN", "program": "dft", "known_error": "In our tests on 21 metals, its reflectance near 633 nm missed the measured one by 4 percentage points in the median, but by 19 to 28 in copper, TiN and AuAl₂, and in an earlier test by 38 in VN."}, "notes": ["The spectrum is that of independent particles, without local fields or spin–orbit coupling. The free electrons' damping isn't calculated, but taken as 0.1 eV. The transitions between bands are smeared by 0.1 eV, and their lifetimes, which would smooth peaks and dips, are left out.", "A reflectance is a flat surface's at normal incidence, and the colour is that of its mirror reflection in daylight. They and ε are means over polarisations. The film is free-standing and has that mean ε, and the sunlight is AM1.5G. The sphere is far smaller than the wavelength, and a value for a range is a mean over photon energy.", "The lowest plasmon is taken as the first energy at which ε₁ rises through zero with an ε₂ under 2, or under 5 if that zero is sharp. The strongest peak of energy loss can lie far higher."], "values": {"unscreened_plasma_energy_of_free_electrons_eV": 3.65, "least_unscreened_plasma_energy_over_polarisations_eV": 2.98, "polarisation_of_plasmon_and_onset": "across c", "lowest_plasmon_eV": 1.43, "interband_onset_eV": null, "width_of_clear_window_above_plasmon_eV": 0.35, "reflectance_percent": {"450 nm": 31, "550 nm": 28, "633 nm": 18, "650 nm": 17}, "permittivity_at_633_nm": {"ε1": 6.2, "ε2": 0.95}, "interband_ε2": {"0.5 eV": 19, "0.75 eV": 7.1, "1 eV": 1.3, "1.25 eV": 0.46, "1.5 eV": 0.31, "2 eV": 0.73, "3 eV": 8.1, "5 eV": 4.2}, "colour_CIELAB": {"L*": 58, "a*": -8, "b*": -7, "C*": 11}, "sunlight_absorbed_by_an_opaque_piece_percent": 61, "daylight_through_a_10_nm_film_percent": 65, "width_of_hyperbolic_range_eV": 0.04, "absorption_of_a_small_sphere_in_water_um2_per_um3": {"400 to 700 nm": 7.3, "700 to 1350 nm": 18}, "mean_interband_ε2_from_800_to_2500_nm": 4.3}, "structure": {"cell": {"a": 6.248, "c": 16.822}, "sites": [["Ca", "9d", 0.5, 0, 0.5], ["Ta", "9e", 0.5, 0, 0], ["Nb", "3a", 0, 0, 0], ["N", "6c", 0, 0, 0.2618], ["N", "18h", 0.1673, 0.8327, 0.5998]], "relaxed_in": "r²SCAN", "starting_structure": "a calculated one from the Alexandria database"}, "ground_state": {"method": "r²SCAN", "program": "dft", "energy_above_hull_meV_per_atom": 53, "magnetic_order": "none"}, "notes_on_the_results": {"notes": ["The free electrons' plasma energy is 3.65 eV (3.9 across c and 3.0 along c). The plasmon is given for light polarised across c, where the crystal conducts best. With the transitions between bands, the lowest plasmon lies at 1.43 eV, where that polarisation's ε₁ rises through zero and ε₂, with the free electrons' part, is 0.97. By axis, the lowest plasmons are: 1.43 eV across c and 1.28 eV along c.", "Up to 8 eV, the mean ε₂ of the transitions between bands has a local peak of 8.6 at 3.2 eV. For light polarised across c, the ε₂ of the transitions between bands is already over 1 at 0.3 eV, the lowest energy that is looked at, so no onset is given. But it falls under 1 higher up. Counting only energies below 5 eV, it stays there longest from 1.08 eV, and that stretch ends at 1.78 eV. It stays under 1 from the plasmon up to 1.78 eV, which is a clear window of 0.35 eV.", "Between 0.5 and 5 eV, a small sphere of it in water absorbs with its most prominent peak at 1.26 eV, where its cross-section for each volume is 69 μm² per μm³ and ε is −3.5 + 1.4i for the polarisation that absorbs most. The sphere's plasmon needs ε₁ near −3.5 and a small ε₂.", "From 1.29 eV to 1.42 eV, ε₁ is negative for one polarisation and positive for another. But to count as hyperbolic it has to be larger in size than ε₂ in both, and no such range is 0.05 eV wide. Within that stretch it comes nearest at 1.34 eV, where ε is −1.7 + 1.1i across c and 0.72 + 0.49i along c."]}, "run_times": {"this_property": ["r²SCAN single point with independent-particle optics (15 atoms, 7×7×7 k-mesh, 159 bands, k·p interpolation between the k-points): 1.9 min on 4 vCPUs (AMD EPYC)."]}}